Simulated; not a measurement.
{"formula": "V5Ga2Ge", "space_group": "I4/mcm", "property": "orbital make-up of the electronic states", "method": {"name": "r²SCAN, with Löwdin's projections of the states", "program": "our DFT code", "known_error": "In our tests on 61 crystals, our DFT code and VASP agreed within 0.05 eV on a centre and 1 point on a share nine times in ten, but another choice of orbitals often changes a share by 10 to 60% of itself, and typically moves a centre by 0.1 eV, or by 0.3 for an early metal's d and 0.7 for a metal's p."}, "notes": ["Our DFT code projects the states on free atoms' orbitals, made orthogonal by Löwdin's method, and our own script averages over energy, so counts and shares are approximate.", "A shell's centre is the mean energy of the middle 80% of its filled states, over all its element's atoms, and its marks are the means around their 10% and 90% points. Its count includes its share of the bonds, so a formally empty shell has one too.", "Energies are from the Fermi level, and states are counted down to −17 eV. A shell may have gaps between its marks, so its centre is a mean and needn't be a level. Weight in a distant band can pull a mark far out, and the centre too.", "Densities of states are of both spins, and are converged to about 5%, except beside narrow peaks and in dips. Those at the Fermi level are averaged over about 0.1 eV, so beside a steep edge they take in its tail.", "The rest of the states lies in shells that aren't named, such as most elements' outer s, or in no orbital, as between the atoms. Most metals' empty p shells aren't projected on, so their neighbours' counts and shares take in part of that weight.", "The remaining notes are on the crystal's structure and ground state.", "r²SCAN's large moments on V made several metals' volumes over 5% too large in our tests."], "caution": "The crystal's structure or ground state is in some doubt; see the notes after the results.", "structure": {"cell": {"a": 6.439, "c": 10.899}, "sites": [["V", "4c", 0, 0, 0], ["V", "16l", 0.1621, 0.6621, 0.1603], ["Ga", "8h", 0.3645, 0.8645, 0], ["Ge", "4a", 0, 0, 0.25]], "relaxed_in": "r²SCAN", "starting_structure": "a calculated one from the Alexandria database"}, "values": {"filled_shells": {"V 3d": {"electrons_per_atom": 4.0, "centre_eV": -1.69, "lower_mark_eV": -4.1, "upper_mark_eV": -0.6}, "Ga 4s": {"electrons_per_atom": 1.2, "centre_eV": -7.19, "lower_mark_eV": -9.3, "upper_mark_eV": -3.4}, "Ga 4p": {"electrons_per_atom": 2.5, "centre_eV": -3.22, "lower_mark_eV": -7.2, "upper_mark_eV": -1.2}, "Ge 4s": {"electrons_per_atom": 1.4, "centre_eV": -9.63, "lower_mark_eV": -10.5, "upper_mark_eV": -6.6}, "Ge 4p": {"electrons_per_atom": 3.2, "centre_eV": -3.63, "lower_mark_eV": -5.4, "upper_mark_eV": -1.8}}, "states_at_the_fermi_level_per_eV_per_atom": 0.33, "mean_states_per_eV_per_atom_in_ranges_from_the_fermi_level": {"−1.5 to 0 eV": 0.97, "−0.3 to 0 eV": 0.27, "0 to 0.3 eV": 0.46, "0 to 1.5 eV": 1.0}, "shares_at_the_fermi_level_percent": {"V 3d": 86, "Ga 4p": 7, "Ge 4p": 3, "the rest": 4}, "states_at_the_fermi_level_per_eV_per_atom_of_its_element": {"V 3d": 0.45, "Ga 4s": 0.005, "Ga 4p": 0.092, "Ge 4s": 0.004, "Ge 4p": 0.074}}, "ground_state": {"method": "r²SCAN", "program": "our DFT code", "energy_above_hull_meV_per_atom": 48, "magnetic_order": "antiferromagnetic"}, "notes_on_the_results": {"notes": ["Within 1.5 eV of the Fermi level the density of states, per eV and atom and averaged over about 0.1 eV, is highest (1.91) at +1.40 eV. Within 1.5 eV of the Fermi level it is lowest (0.26) at −0.15 eV.", "The remaining notes are on the crystal's structure and ground state.", "Only some starts reach its moments, and DFT often gives such a metal moments that the real one lacks, so this one's may not be real."]}, "run_times": {"this_property": ["Our DFT code, r²SCAN single point with density of states (32 atoms, 144 k-points, 600-point k-mesh for the density of states, spin-polarised): 2.0 min on 16 vCPUs (Intel Xeon)."]}}